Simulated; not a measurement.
{"formula": "Mg3Al2Si3O12", "space_group": "Ia-3d", "property": "point defect", "of": {"defect": "Li on Mg's site"}, "method": {"name": "DD-RSH-CAM supercell at one k-point, with the atoms held where r²SCAN left them after a search in PBEsol, and corrected for its size", "program": "VASP 6.6.1, with our DFT code for the band gap and the permittivities, and pydefect 0.10.1 for the correction", "known_error": "Four deep acceptors' levels were 0.4 to 1.2 eV deeper than measured."}, "notes": ["Charges from +1 to −1 were calculated, in a supercell of 80 atoms whose images lie 9.9 Å apart. There, at one mean-value k-point, away from Γ, VASP relaxed eight defect structures with PBEsol, and then, with r²SCAN, the best at each charge that the defect held. A relaxation stops, often at its first step in the second functional, once it is predicted to gain under 4 meV more in the first or 8 meV in the second, and that gain is counted. One that runs out of steps may have up to 50 meV left. The size correction (after Kumagai and Oba) uses a static permittivity of 13.1.", "Only the nearest neighbours are listed, so longer bonds may be left out.", "In our tests on nine oxides of Zn, Cd or main-group metals, DD-RSH-CAM's gap was always wider than the measured one, by 0.7 eV on average. So this gap may be too wide, and levels may lie nearer one edge or both than is given.", "The remaining notes are on the crystal's structure and ground state.", "The gap in r²SCAN is typically 20 to 30% too narrow, by our tests."], "caution": "Some of these results are doubtful; see the notes after them.", "structure": {"cell": {"a": 11.449}, "sites": [["Mg", "24c", 0.125, 0, 0.25], ["Al", "16a", 0, 0, 0], ["Si", "24d", 0.375, 0, 0.25], ["O", "96h", 0.033, 0.5506, 0.3467]], "relaxed_in": "r²SCAN", "starting_structure": "a measured one from the Crystallography Open Database"}, "values": {"host_band_gap_eV": 9.24, "stable_charges": [0, -1], "further_charges_may_be_stable": true, "transition_levels": [{"charges": "0/-1", "above_valence_band_eV": 2.36, "below_conduction_band_eV": 6.88}]}, "ground_state": {"method": "r²SCAN", "program": "our DFT code", "energy_above_hull_meV_per_atom": 17, "magnetic_order": "none"}, "notes_on_the_results": {"notes": ["VASP then ran DD-RSH-CAM on three of the defect's structures and on the perfect cell, with the atoms held. Those are the states that were stable in r²SCAN or might become so, and the hybrid hasn't tested any other charge. The valence-band top is the perfect cell's highest level, moved by r²SCAN's step from its k-point to the true top, and the gap of 9.2 eV is DD-RSH-CAM's by our DFT code. DD-RSH-CAM's share of exact exchange falls from 100% at short range to 34% at long range, which is the inverse of the crystal's electronic permittivity, and is half way between at 0.3 Å.", "As the Fermi level rises through the gap, the defect's charge goes from 0 to −1. (0/−1) lies 2.36 eV above the valence-band top and 6.88 eV below the conduction-band bottom. No positive state was found to be stable in the gap (but no starting structure put a second hole into the first one's distortion).", "Counting from the valence-band top, the study from r²SCAN's energies, in HSE06's gap of 7.1 eV, has (0/−1) at 1.65 eV. That puts (0/−1) 5.40 eV below HSE06's conduction-band bottom. That study's energy at a charge of 0 isn't plain r²SCAN's, whose self-interaction tends to spread a carrier. The trapped hole's energy is taken from its orbital, as calculated in the same structure without that carrier.", "At a charge of −1, it has 8 O at 2.25 to 2.43 Å, where Mg had 8 O at 2.20 to 2.34 Å. At a charge of 0, with one unpaired electron and 69% of the atoms' spin on one O, it has 7 O at 2.09 to 2.50 Å, where Mg had 8 O at 2.20 to 2.34 Å (of which 1 O is now 2.64 Å away).", "At a charge of 0, DD-RSH-CAM leaves a force of 1.1 eV/Å, net of any in the perfect cell, on an atom, so that state might gain up to some tenths of an eV by relaxing. With self-interaction taken out, the study in r²SCAN traps a hole 1.65 eV from the valence-band top, at a charge of 0. Methods can differ by half an eV or more on such a carrier, even on one structure."]}, "run_times": {"this_property": ["Our DFT code, r²SCAN DFPT permittivity and Born charges with their ground state (80 atoms, 3×3×3 k-mesh, further k-points of its own for the field's response): 39 s on 16 vCPUs (AMD EPYC).", "Our DFT code, RPA@r²SCAN dielectric matrix at one q-point with its ground state (80 atoms, 1 k-point, 3,130 empty bands, 100 eV screening cutoff): 2.0 min on 16 vCPUs (AMD EPYC).", "Our DFT code, DD-RSH-CAM single point (80 atoms, 2×2×2 k-mesh): 1.8 min on 16 vCPUs (AMD EPYC).", "Our DFT code, r²SCAN single point (80 atoms, 3×3×3 k-mesh): 8 s on 16 vCPUs (AMD EPYC).", "Our DFT code, HSE06 single point (80 atoms, 2×2×2 k-mesh): 2.9 min on 16 vCPUs (AMD EPYC).", "Our DFT code, r²SCAN single point with band energies (80 atoms, 3×3×3 k-mesh, bands at 4 k-points): 12 s on 16 vCPUs (AMD EPYC).", "Our DFT code, r²SCAN DFPT Γ-point phonons, permittivity and Born charges with their ground state (80 atoms, 3×3×3 k-mesh, further k-points of its own for the field's response): 2.5 min on 16 vCPUs (AMD EPYC).", "pydefect, finite-size charge corrections, 16 runs: 2 to 3 s each on 4 vCPUs (AMD EPYC), summing to 41 s.", "Its runs, timed or not, include those on the perfect crystal, and the semilocal search for the defect's structures."]}}